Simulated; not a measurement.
{"formula": "SrCaGe", "space_group": "Pnma", "property": "lattice thermal conductivity", "of": {"temperature_K": 600}, "method": {"name": "the phonons' Boltzmann equation with three-phonon, four-phonon and isotope scattering, and wave-like tunnelling between branches, on forces from r²SCAN", "program": "The DFT code, phono3py 4.13 and FourPhonon 1.3, with our own scripts for the force constants", "known_error": "In our test of r²SCAN near 300 K on 44 crystals that are bonded in three dimensions, it lay typically 13% above single crystals' measured values and 50% above polycrystals', and one in ten was off by a factor of 2."}, "notes": ["The conductivity is a mean over directions, for the perfect lattice as it is at 0 K, whether or not that survives to this temperature.", "The force constants were fitted to the forces in 118 randomly displaced supercells, with Born charges found by perturbation theory with r²SCAN.", "The strongest bonds set the cubic forces' share, which says little of a loosely held atom.", "The carriers' medians are weighted by the heat that each mode carries, and that of the free path needn't be the product of the other two. These medians follow whichever modes still carry the heat, so more scattering can raise them.", "Branches are counted from the lowest at each wavevector.", "The phonons' mesh has 637 wavevectors, and a listed mode's share of the heat is that of all its equivalent wavevectors together. The modes nearest Γ also stand for the longer waves that the mesh misses, so their shares, and those of the lowest frequencies, depend on the mesh. The four-phonon rates are sampled at random, so the lifetime and share of a mode that is scattered mostly that way can be far off.", "Tunnelling between branches is in the conductivity, and is left out of the shares of the heat and of the medians.", "The grains' walls are taken to scatter every phonon. The values by axis within one grain have the bulk crystal's tunnelling.", "Wavevectors q are in the reciprocal axes of the conventional cell."], "structure": {"cell": {"a": 8.123, "b": 4.95, "c": 9.11}, "sites": [["Sr", "4c", 0.0216, 0.25, 0.1789], ["Ca", "4c", 0.1474, 0.25, 0.5748], ["Ge", "4c", 0.2681, 0.25, 0.8953]], "relaxed_in": "r²SCAN", "starting_structure": "a measured one from the Crystallography Open Database"}, "values": {"conductivity_W_per_m_K": 0.94, "conductivity_by_axis_W_per_m_K": {"a": 0.88, "b": 0.97, "c": 0.98}, "isotopically_pure_conductivity_W_per_m_K": 0.95, "conductivity_in_100_nm_grains_W_per_m_K": 0.83, "conductivity_by_axis_within_one_100_nm_grain_W_per_m_K": {"a": 0.77, "b": 0.86, "c": 0.85}, "frequency_below_which_heat_is_carried_in_100_nm_grains_cm-1": {"50%": 50, "90%": 114}, "percent_of_heat_by_the_lowest_three_branches_in_100_nm_grains": 61, "lattice_thermal_diffusivity_mm2_per_s": 0.7, "isochoric_heat_capacity_MJ_per_m3_K": 1.35, "heat_carriers": {"median_free_path_nm": 8.5, "median_speed_km_per_s": 2.2, "median_lifetime_ps": 3.6, "percent_of_heat_capacity_that_carries_half_the_heat": 1.3}, "frequency_below_which_heat_is_carried_cm-1": {"50%": 45, "90%": 110}, "percent_of_heat_by_frequency_cm-1": {"0 to 20": 12, "20 to 40": 30, "40 to 60": 24, "60 to 80": 12, "80 to 100": 9, "100 to 120": 7, "120 to 140": 3, "over 140": 3}, "percent_of_heat_by_branch": {"1": 22, "2": 19, "3": 26, "4": 4, "5": 4, "6": 2, "7 to 36": 25}, "modes_that_carry_the_most_heat": [{"branch": 3, "at": "q = (0, 0, 1/7)", "equivalent_wavevectors": 2, "frequency_cm-1": 21, "speed_km_per_s": 4.0, "lifetime_ps": 21, "percent_of_heat": 2.7}, {"branch": 3, "at": "q = (0, 1/13, 0)", "equivalent_wavevectors": 2, "frequency_cm-1": 22, "speed_km_per_s": 4.2, "lifetime_ps": 18, "percent_of_heat": 2.6}, {"branch": 3, "at": "q = (1/7, 1/13, 1/7)", "equivalent_wavevectors": 8, "frequency_cm-1": 41, "speed_km_per_s": 4.0, "lifetime_ps": 5.5, "percent_of_heat": 2.4}, {"branch": 3, "at": "q = (1/7, 0, 1/7)", "equivalent_wavevectors": 4, "frequency_cm-1": 32, "speed_km_per_s": 3.9, "lifetime_ps": 9.9, "percent_of_heat": 2.3}, {"branch": 3, "at": "q = (1/7, 0, 0)", "equivalent_wavevectors": 2, "frequency_cm-1": 24, "speed_km_per_s": 4.1, "lifetime_ps": 14, "percent_of_heat": 2.2}, {"branch": 3, "at": "q = (0, 1/13, 1/7)", "equivalent_wavevectors": 4, "frequency_cm-1": 33, "speed_km_per_s": 4.2, "lifetime_ps": 8.1, "percent_of_heat": 2.0}, {"branch": 3, "at": "q = (1/7, 1/13, 0)", "equivalent_wavevectors": 4, "frequency_cm-1": 34, "speed_km_per_s": 4.2, "lifetime_ps": 6.0, "percent_of_heat": 1.6}, {"branch": 1, "at": "q = (0, 0, 1/7)", "equivalent_wavevectors": 2, "frequency_cm-1": 13, "speed_km_per_s": 2.5, "lifetime_ps": 33, "percent_of_heat": 1.6}], "heat_capacity_weighted_anharmonic_linewidth_percent_of_frequency": 3.5, "cubic_forces_at_classical_thermal_displacements_percent_of_harmonic": 25, "four_phonon_percent_of_heat_carrying_phonons_scattering": 18, "tunnelling_percent_of_conductivity": 19}, "ground_state": {"method": "r²SCAN", "program": "dft", "energy_above_hull_meV_per_atom": 0, "magnetic_order": "none"}, "notes_on_the_results": {"notes": ["The conductivity would be 20% higher without four-phonon scattering, and unchanged in the relaxation-time approximation.", "Our own correction for the longest sound waves, which phono3py's mesh samples poorly, gives 10% of the conductivity.", "Tunnelling isn't calculated again for the mean values without four-phonon scattering, with one isotope of each element and in grains, but is held at 0.18 W/(m K).", "By the fitted force constants, the lowest optical mode at Γ is 70 cm⁻¹, moving the atoms mostly along c, with 87% of its kinetic energy on Sr; and the lowest mode of the waves that double the cell, at q = (1/2, 0, 0), is 44 cm⁻¹, moving the atoms mostly along c, with 49% of its kinetic energy on Sr, 33% on Ge and 17% on Ca.", "A separate calculation of its harmonic spectrum, by frozen waves, found no imaginary mode at its own wavevectors.", "The remaining notes are on the crystal's structure and ground state.", "At its size, the gap in r²SCAN is typically 20 to 40% too narrow, by our tests, and can be under half the real one."]}, "run_times": {"this_property": ["Drawing of randomly displaced supercells: 1 s on 4 vCPUs (Intel Xeon).", "r²SCAN single point, 122 runs: from 11 s (48 atoms, 4 k-points) to 43 s (60 atoms, 2×2×2 k-mesh) on 16 vCPUs (AMD EPYC), summing to 40 min.", "r²SCAN DFPT permittivity and Born charges with their ground state (12 atoms, 108 k-points, 500-point k-mesh for the density and further k-points of its own for the field's response): 4.8 min on 16 vCPUs (AMD EPYC).", "phono3py and FourPhonon, phonon Boltzmann transport with three-phonon scattering and randomly sampled four-phonon processes, after a fit of force constants to given forces (12 atoms, 637 three-phonon q-points): 3.1 min on 16 vCPUs (AMD EPYC).", "Together these used 13 vCPU-hours."]}}